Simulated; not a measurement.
{"formula": "PrB2C2", "space_group": "P4/mbm", "property": "electric field gradients and quadrupole couplings", "method": {"name": "r²SCAN", "program": "our DFT code", "known_error": "In our tests on 74 crystals, 83 quadrupole couplings of various elements lay typically 10% from the measured ones, and within 25% four times in five, though small ones can be far off."}, "notes": ["The gradients are for atoms at rest. Vzz is the tensor's principal value of largest size. A coupling is the size of eQVzz/h, for the isotope's tabulated quadrupole moment Q (Stone, IAEA, INDC(NDS)-0833, 2021).", "In our tests on five metals of lanthanides with 4f in the core, each relaxed in both codes, our DFT code's and VASP's gradients at atoms other than the lanthanide and Pt differed by up to a quarter, and small ones and their asymmetries by more.", "Any hyperfine field from the 4f moments of Pr is left out.", "The remaining notes are on the crystal's structure and ground state.", "Pr is calculated as trivalent, with its 4f electrons held in the core, so their moment and levels are left out. Its PAW file is pslibrary's, regenerated with an added f projector that was set by agreement with VASP."], "caution": "Some of these results are doubtful; see the notes after them.", "structure": {"cell": {"a": 5.39, "c": 3.897}, "sites": [["Pr", "2a", 0, 0, 0], ["B", "4h", 0.138, 0.638, 0.5], ["C", "4h", 0.3393, 0.8393, 0.5]], "relaxed_in": "r²SCAN", "starting_structure": "a measured one from the Crystallography Open Database"}, "values": {"sites": {"Pr": {"Vzz_1e21_V_per_m2": null}, "B": {"Vzz_1e21_V_per_m2": 1.65, "asymmetry": 0.24, "Vzz_axis": "along c", "isotope": "11B", "quadrupole_coupling_size_MHz": 1.62, "highest_NQR_line_MHz": 0.818}, "C": {"Vzz_1e21_V_per_m2": 2.16, "asymmetry": 0.15}}}, "ground_state": {"method": "r²SCAN", "program": "our DFT code", "energy_above_hull_meV_per_atom": 0, "magnetic_order_without_4f_moments": "none"}, "notes_on_the_results": {"notes": ["In 10²¹ V/m², Vzz comes out as −3.82 (asymmetry 0.00) at Pr. That isn't given as a value, since the 4f electrons are frozen as a round shell, which leaves out their own gradient.", "By Löwdin's projections, B's p orbital along the axis of Vzz holds 0.74 electrons, and the two across it 0.80 each on average. These counts move charge from anions to cations, so they compare only between sites with like neighbours, and to about 0.03 electron. In our tests an imbalance of under 0.2 electron followed the gradient poorly.", "At C, a coarser mesh of k-points may change the gradient by up to a quarter, or by 0.04 × 10²¹ V/m² where it is small."]}, "run_times": {"this_property": ["Our DFT code, r²SCAN single point with electric field gradients (10 atoms, 3,388 k-points): 10 s on 16 vCPUs (AMD EPYC).", "Our DFT code, r²SCAN single point with electric field gradients (10 atoms, 1,600 k-points): 10 s on 4 vCPUs (AMD EPYC).", "Our DFT code, r²SCAN single point (10 atoms, 784 k-points): 10 s on 4 vCPUs (AMD EPYC).", "Together these used 4.0 vCPU-minutes."]}}